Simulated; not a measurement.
{"formula": "KPuGeS3", "space_group": "P2_1/m", "property": "refractive index and optical absorption", "method": {"name": "r²SCAN+rVV10 by independent particles, moved to HSE06's gap, without excitons, local fields, phonons or spin–orbit coupling", "program": "dft", "known_error": "We have no test on magnets, and in our tests on 54 other crystals with direct gaps over 1.2 eV, it missed the refractive index measured below the gap by 3% on average."}, "notes": ["Spin–orbit coupling, which is left out, splits a partly filled f shell, and may change the gap and this spectrum markedly.", "The onsets share the error of HSE06's gap. We have no test on such magnets, and in our tests on four magnetic dioxides of actinides HSE06 missed the measured gap by 0.3 eV on average.", "Coordinates of k are in the reciprocal axes of the conventional cell.", "The remaining notes are on the crystal's structure and ground state.", "A partly filled 5f shell has several states in r²SCAN, and a calculation can end in one that is up to 0.1 eV per atom above the lowest, with another gap and another ranking of the magnetic orders.", "r²SCAN puts the filled 5f levels of plutonium too high and the empty ones too low, so the real gap may be much wider than r²SCAN's.", "The ground state's two gaps alone don't show whether spin–orbit coupling has inverted the bands.", "With spin–orbit coupling a gap in r²SCAN+rVV10 is usually too narrow, unless the bands are inverted, so it needn't be nearer the real one than the gap without.", "r²SCAN+rVV10 can choose the wrong magnetic order, or give one to a crystal that really has none."], "caution": "Some of these results are doubtful; see the notes after them.", "structure": {"cell": {"a": 8.129, "b": 3.906, "c": 10.675, "beta": 105.2}, "sites": [["K", "2e", 0.2499, 0.25, 0.2887], ["Pu", "2e", 0.6541, 0.25, 0.1538], ["Ge", "2e", 0.13, 0.25, 0.5609], ["S", "2e", 0.0879, 0.25, 0.7662], ["S", "2e", 0.5938, 0.25, 0.8867], ["S", "2e", 0.6717, 0.25, 0.4214]], "relaxed_in": "r²SCAN+rVV10", "starting_structure": "a calculated one from the Alexandria database"}, "values": {"refractive_index_at_long_wavelengths": 2.5, "electronic_permittivity": 6.29, "refractive_index_at_589_nm": 2.71, "refractive_index_at_589_nm_by_polarisation": {"at 26° from c": 2.33, "at 42° from a": 2.65, "along b": 3.15}, "birefringence_at_long_wavelengths": 0.556, "birefringence_at_589_nm": 0.822, "abbe_number": null, "onset_of_direct_absorption_at_1_per_μm_eV": 1.6, "onset_above_band_gap_eV": 0.16, "onset_of_direct_absorption_at_10_per_μm_eV": 2.81, "direct_absorption_at_589_nm_per_μm": 5.1, "efficiency_of_an_ideal_solar_cell_0.5_μm_thick_by_direct_absorption_percent": 26.9}, "ground_state": {"method": "r²SCAN+rVV10", "program": "dft", "energy_above_hull_meV_per_atom": 85, "magnetic_order": "ferromagnetic", "kind_of_order_is_decided_in_this_method": false}, "notes_on_the_results": {"notes": ["Every transition is moved up by 0.86 eV, which makes the least direct gap 1.53 eV, as in HSE06. The band gap in HSE06 is 1.44 eV, and without a phonon or the flip of a spin nothing is absorbed between the two.", "The transition across r²SCAN+rVV10's least direct gap, at a point near k = (0.1, 0, 0.32), is weak: its Kane energy 2|p|²/m is 0.05 eV, as a mean over polarisations. The first transition at that point whose mean Kane energy is 1 eV or more lies 2.30 eV higher.", "Some polarisation reaches 1 per μm at 1.56 eV, and at 2.31 eV all of them do, a spread of 0.75 eV. The first polarisation lies along b and the last at 37° from a, 90° apart.", "Up to 9 eV, the mean ε₂, smoothed by 0.1 eV, has peaks of 1.8 at 1.9 eV, 5.8 at 3.4 eV, 6.3 at 5.9 eV and 5.8 at 8.9 eV.", "Light of 589 nm lies above the direct gap, so the index there is the real part of a complex one, which we haven't tested and which can change fast with the wavelength. The mean index rises by 0.1496 from 656 to 486 nm, for an Abbe number of 11.4, which doesn't count, since the crystal absorbs at or near those wavelengths.", "The mean indices, the absorption, its onsets and the efficiency are from n and k averaged over the three principal polarisations, whose permittivities are the eigenvalues of the complex tensor. The electronic permittivity is the mean of those eigenvalues in the static limit, and so needn't be the mean index squared. At 589 nm the three polarisations have indices of 2.33, 2.65 and 3.15, and coefficients 4πk/λ of 0.93, 4.7 and 9.5 per μm. The onsets that are given for single polarisations are for linear ones, which needn't be these. Where the polarisations differ much, a real film or powder can be far from their mean, depending on its grains' size and orientation.", "Sunlight (AM1.5G) offers 31.3 mA/cm² above the band gap of 1.44 eV, of which a film 500 nm thick on a mirror, with no reflection at its front, absorbs 25.7 by direct transitions. With only the radiative loss of a perfect absorber with that gap, a film's efficiency would be 26.9%. That is as uncertain as the absorption near the edge.", "The shift exceeds the gap that it corrects, so the strength of the absorption near the edge is uncertain. Where that absorption is strong, the index is uncertain too, even at long wavelengths. In a magnet one shift for all transitions is crude, and those within an ion's own shell, which colour many such crystals, are missing. With Pu, spin–orbit coupling could lower the edge by anything from almost nothing to about 1.2 eV, and no value from this spectrum is corrected for that. If p, d or f levels of Pu form a band edge, spin–orbit coupling mixes them, which can brighten a weak or forbidden transition, though not one that parity forbids, and can shrink the spread between polarisations. r²SCAN+rVV10 misplaces the f levels of Pu, so the transitions from or to them are unreliable.", "The remaining notes are on the crystal's structure and ground state.", "The ground state's moments on plutonium are the spins alone, without the orbital moments that spin–orbit coupling brings. The real moments on plutonium, and their order, may be quite different, or they may vanish.", "The magnetic order is undecided, since the lowest states are too close to rank with confidence.", "A run with spin–orbit coupling can settle in several states, so it was started both afresh and from the saved density of a run without the coupling. The start from the density gives the values with the coupling, since it ended 29 meV per Pu atom below the fresh start, which had a gap of 0.35 eV. These starts can't rule out a still lower state. Each run that read the density was on the DFT code, and its time includes a repeat of the run that saved it."]}, "run_times": {"this_property": ["HSE06 single point with band energies, 2 runs (12 atoms, 30 k-points, bands at 10 k-points, spin-polarised): 4.6 to 14 min each on 16 vCPUs.", "PBEsol+U single point, 2 runs (12 atoms, 12 k-points, spin-polarised): 13 to 49 s each on 4 vCPUs (Intel Xeon).", "PBEsol+U search for the lowest filling of the orbitals (12 atoms, 12 k-points, spin-polarised, light settings): 2.5 min on 4 vCPUs (Intel Xeon).", "r²SCAN+rVV10 single point with independent-particle optics, 2 runs (12 atoms, 120 k-points, spin-polarised): 48 s (1 k-point for the optics, 43 empty bands) and 5.2 min (83 empty bands, k·p interpolation between the k-points) on 16 vCPUs (AMD EPYC).", "Together these used 6.7 vCPU-hours."]}}